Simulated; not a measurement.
{"series": "the step X–H → bare X + H in a nearby bond (X is the site's own atom), at the dangling bonds in a stack of SiO₂ on relaxed Si₀.₇₅Ge₀.₂₅(001)", "what_changes": "the site", "about": "These values are gathered from the members' own records, and the series may have further members that aren't given here. A pair of members is compared in the methods that have both. The methods disagree on it if two put it in opposite orders, each by more than any stated margin, and it's otherwise too close to tell if one is within that margin. Signs are counted likewise. A percentage is null where the mean size is within the margin. Agreement between methods doesn't show that they're right.", "quantities": [{"quantity": "the barrier from the start, in eV", "methods_and_checks": ["Plane-wave PAW DFT, with waves that fade out about a cutoff of 510 eV and end at 561, the one k-point (¼, ¼, ¼) and 0.01 eV of Gaussian smearing. A learned potential proposed each route, and r²SCAN and HSE06 each relaxed its ends and its elastic band, unless a member's note says otherwise. The other hybrids are single points on HSE06's path, and the other functionals on r²SCAN's. Each member has its own lowest route, so the partner atoms can differ, as well as what the series changes. A route has a start and an end. Each is this route's own local minimum, with the reactants or the products side by side, and their lowest form can lie well under it. Against 10 measured activation energies of H₂'s reaction with dangling bonds and of the H's loss, with zero-point terms, HSE06 was 0.35 eV off on average (16% of their size). That missed our marks, but beat predicting no change between like cases. The others' mean misses were: HISS 0.36 eV (17%), r²SCAN 0.39 eV (18%). At the Si and Ge of a channel, its barriers counted from H₂ in the gas were on average 0.33 eV too low (21%), and its energies to free an H atom 0.48 eV too high (18%). Some of the measured barriers count from H₂ dissolved in the oxide, which could move that first error by 0.1 eV (6%) either way. Those are all in Si, SiGe, SiC or SiO₂, and no other material's, passivant's or step's energy was checked. On SiO₂ on relaxed Si₀.₇₅Ge₀.₂₅(001): The alloy's order has two planes of pure Si and two of half Ge in turn, which a trend with depth will follow."], "members": [{"member": "a dangling bond on Ge, backed by three Si, at H112, 0.5 Å into the Si₀.₇₅Ge₀.₂₅ from interface 2, relaxed Si₀.₇₅Ge₀.₂₅(001) under SiO₂", "note": "In HSE06 the path passes a well of at least 0.46 eV, so it is more than one step, and only one of its tops was climbed. In r²SCAN the path from the end has to climb at least 0.51 eV out of a well past the top, which is more than its barrier. So no rate is given that way. In r²SCAN the path passes a well of at least 0.51 eV, so it is more than one step, and only one of its tops was climbed. In r²SCAN another route's end, with the products placed otherwise, lies 0.37 eV under this one's, so the barrier from there is that much higher.", "HSE06": 2.32, "HISS": 2.61, "r²SCAN": 2.24, "RPBE": 2.0}, {"member": "a dangling bond on Ge, backed by two Si and one Ge, at H106, 0.9 Å into the Si₀.₇₅Ge₀.₂₅ from interface 1, relaxed Si₀.₇₅Ge₀.₂₅(001) under SiO₂", "note": "In HSE06 the path passes a well of at least 0.46 eV, so it is more than one step, and only one of its tops was climbed. In r²SCAN another route's end, with the products placed otherwise, lies 0.26 eV under this one's, so the barrier from there is that much higher.", "HSE06": 2.19, "HISS": 2.46, "r²SCAN": 2.12, "RPBE": 1.89}], "agreement": {"margin": 0.05, "all methods": {"on_each_member's_sign": {"agree": 2, "disagree": 0}, "on_each_pair's_order": {"agree": 1, "disagree": 0}}, "HISS against HSE06": {"on_each_member's_sign": {"agree": 2, "disagree": 0}, "on_each_pair's_order": {"agree": 1, "disagree": 0}, "mean_difference": 0.28, "mean_absolute_difference_as_percent_of_the_mean_size": 12.4, "mean_absolute_difference_in_changes_between_members_as_percent_of_their_mean_size": 15.4}, "r²SCAN against HSE06": {"on_each_member's_sign": {"agree": 2, "disagree": 0}, "on_each_pair's_order": {"agree": 1, "disagree": 0}, "mean_difference": -0.075, "mean_absolute_difference_as_percent_of_the_mean_size": 3.3, "mean_absolute_difference_in_changes_between_members_as_percent_of_their_mean_size": 7.7}, "RPBE against HSE06": {"on_each_member's_sign": {"agree": 2, "disagree": 0}, "on_each_pair's_order": {"agree": 1, "disagree": 0}, "mean_difference": -0.31, "mean_absolute_difference_as_percent_of_the_mean_size": 13.7, "mean_absolute_difference_in_changes_between_members_as_percent_of_their_mean_size": 15.4}}}, {"quantity": "the reverse barrier, in eV", "methods_and_checks": ["Plane-wave PAW DFT, with waves that fade out about a cutoff of 510 eV and end at 561, the one k-point (¼, ¼, ¼) and 0.01 eV of Gaussian smearing. A learned potential proposed each route, and r²SCAN and HSE06 each relaxed its ends and its elastic band, unless a member's note says otherwise. The other hybrids are single points on HSE06's path, and the other functionals on r²SCAN's. Each member has its own lowest route, so the partner atoms can differ, as well as what the series changes. A route has a start and an end. Each is this route's own local minimum, with the reactants or the products side by side, and their lowest form can lie well under it. Against 10 measured activation energies of H₂'s reaction with dangling bonds and of the H's loss, with zero-point terms, HSE06 was 0.35 eV off on average (16% of their size). That missed our marks, but beat predicting no change between like cases. The others' mean misses were: HISS 0.36 eV (17%), r²SCAN 0.39 eV (18%). At the Si and Ge of a channel, its barriers counted from H₂ in the gas were on average 0.33 eV too low (21%), and its energies to free an H atom 0.48 eV too high (18%). Some of the measured barriers count from H₂ dissolved in the oxide, which could move that first error by 0.1 eV (6%) either way. Those are all in Si, SiGe, SiC or SiO₂, and no other material's, passivant's or step's energy was checked. On SiO₂ on relaxed Si₀.₇₅Ge₀.₂₅(001): The alloy's order has two planes of pure Si and two of half Ge in turn, which a trend with depth will follow."], "members": [{"member": "a dangling bond on Ge, backed by three Si, at H112, 0.5 Å into the Si₀.₇₅Ge₀.₂₅ from interface 2, relaxed Si₀.₇₅Ge₀.₂₅(001) under SiO₂", "note": "In HSE06 the path passes a well of at least 0.46 eV, so it is more than one step, and only one of its tops was climbed. In r²SCAN the path from the end has to climb at least 0.51 eV out of a well past the top, which is more than its barrier. So no rate is given that way. In r²SCAN the path passes a well of at least 0.51 eV, so it is more than one step, and only one of its tops was climbed. In r²SCAN another route's end, with the products placed otherwise, lies 0.37 eV under this one's, so the barrier from there is that much higher.", "HSE06": 0.3, "HISS": 0.4, "r²SCAN": 0.29, "RPBE": 0.2}, {"member": "a dangling bond on Ge, backed by two Si and one Ge, at H106, 0.9 Å into the Si₀.₇₅Ge₀.₂₅ from interface 1, relaxed Si₀.₇₅Ge₀.₂₅(001) under SiO₂", "note": "In HSE06 the path passes a well of at least 0.46 eV, so it is more than one step, and only one of its tops was climbed. In r²SCAN another route's end, with the products placed otherwise, lies 0.26 eV under this one's, so the barrier from there is that much higher.", "HSE06": 0.27, "HISS": 0.33, "r²SCAN": 0.24, "RPBE": 0.19}], "agreement": {"margin": 0.05, "all methods": {"on_each_member's_sign": {"agree": 2, "disagree": 0}, "on_each_pair's_order": {"agree": 0, "disagree": 0, "too_close_to_tell": 1}}, "HISS against HSE06": {"on_each_member's_sign": {"agree": 2, "disagree": 0}, "on_each_pair's_order": {"agree": 0, "disagree": 0, "too_close_to_tell": 1}, "mean_difference": 0.08, "mean_absolute_difference_as_percent_of_the_mean_size": 28.1, "mean_absolute_difference_in_changes_between_members_as_percent_of_their_mean_size": null}, "r²SCAN against HSE06": {"on_each_member's_sign": {"agree": 2, "disagree": 0}, "on_each_pair's_order": {"agree": 0, "disagree": 0, "too_close_to_tell": 1}, "mean_difference": -0.02, "mean_absolute_difference_as_percent_of_the_mean_size": 7.0, "mean_absolute_difference_in_changes_between_members_as_percent_of_their_mean_size": null}, "RPBE against HSE06": {"on_each_member's_sign": {"agree": 2, "disagree": 0}, "on_each_pair's_order": {"agree": 0, "disagree": 0, "too_close_to_tell": 1}, "mean_difference": -0.09, "mean_absolute_difference_as_percent_of_the_mean_size": 31.6, "mean_absolute_difference_in_changes_between_members_as_percent_of_their_mean_size": null}}}, {"quantity": "the reaction energy, in eV", "methods_and_checks": ["Plane-wave PAW DFT, with waves that fade out about a cutoff of 510 eV and end at 561, the one k-point (¼, ¼, ¼) and 0.01 eV of Gaussian smearing. A learned potential proposed each route, and r²SCAN and HSE06 each relaxed its ends and its elastic band, unless a member's note says otherwise. The other hybrids are single points on HSE06's path, and the other functionals on r²SCAN's. Each member has its own lowest route, so the partner atoms can differ, as well as what the series changes. A route has a start and an end. Each is this route's own local minimum, with the reactants or the products side by side, and their lowest form can lie well under it. Against 10 measured activation energies of H₂'s reaction with dangling bonds and of the H's loss, with zero-point terms, HSE06 was 0.35 eV off on average (16% of their size). That missed our marks, but beat predicting no change between like cases. The others' mean misses were: HISS 0.36 eV (17%), r²SCAN 0.39 eV (18%). At the Si and Ge of a channel, its barriers counted from H₂ in the gas were on average 0.33 eV too low (21%), and its energies to free an H atom 0.48 eV too high (18%). Some of the measured barriers count from H₂ dissolved in the oxide, which could move that first error by 0.1 eV (6%) either way. Those are all in Si, SiGe, SiC or SiO₂, and no other material's, passivant's or step's energy was checked. On SiO₂ on relaxed Si₀.₇₅Ge₀.₂₅(001): The alloy's order has two planes of pure Si and two of half Ge in turn, which a trend with depth will follow."], "members": [{"member": "a dangling bond on Ge, backed by three Si, at H112, 0.5 Å into the Si₀.₇₅Ge₀.₂₅ from interface 2, relaxed Si₀.₇₅Ge₀.₂₅(001) under SiO₂", "note": "In HSE06 the path passes a well of at least 0.46 eV, so it is more than one step, and only one of its tops was climbed. In r²SCAN the path from the end has to climb at least 0.51 eV out of a well past the top, which is more than its barrier. So no rate is given that way. In r²SCAN the path passes a well of at least 0.51 eV, so it is more than one step, and only one of its tops was climbed. In r²SCAN another route's end, with the products placed otherwise, lies 0.37 eV under this one's, so the barrier from there is that much higher.", "HSE06": 2.03, "HISS": 2.21, "r²SCAN": 1.95, "RPBE": 1.8}, {"member": "a dangling bond on Ge, backed by two Si and one Ge, at H106, 0.9 Å into the Si₀.₇₅Ge₀.₂₅ from interface 1, relaxed Si₀.₇₅Ge₀.₂₅(001) under SiO₂", "note": "In HSE06 the path passes a well of at least 0.46 eV, so it is more than one step, and only one of its tops was climbed. In r²SCAN another route's end, with the products placed otherwise, lies 0.26 eV under this one's, so the barrier from there is that much higher.", "HSE06": 1.93, "HISS": 2.13, "r²SCAN": 1.87, "RPBE": 1.7}], "agreement": {"margin": 0.05, "all methods": {"on_each_member's_sign": {"agree": 2, "disagree": 0}, "on_each_pair's_order": {"agree": 1, "disagree": 0}}, "HISS against HSE06": {"on_each_member's_sign": {"agree": 2, "disagree": 0}, "on_each_pair's_order": {"agree": 1, "disagree": 0}, "mean_difference": 0.19, "mean_absolute_difference_as_percent_of_the_mean_size": 9.6, "mean_absolute_difference_in_changes_between_members_as_percent_of_their_mean_size": 20.0}, "r²SCAN against HSE06": {"on_each_member's_sign": {"agree": 2, "disagree": 0}, "on_each_pair's_order": {"agree": 1, "disagree": 0}, "mean_difference": -0.07, "mean_absolute_difference_as_percent_of_the_mean_size": 3.5, "mean_absolute_difference_in_changes_between_members_as_percent_of_their_mean_size": 20.0}, "RPBE against HSE06": {"on_each_member's_sign": {"agree": 2, "disagree": 0}, "on_each_pair's_order": {"agree": 1, "disagree": 0}, "mean_difference": -0.23, "mean_absolute_difference_as_percent_of_the_mean_size": 11.6, "mean_absolute_difference_in_changes_between_members_as_percent_of_their_mean_size": 0.0}}}, {"quantity": "the top's height over the separated reactants, with the site neutral, any molecule in the gas and any carrier at the band edge of Si₀.₇₅Ge₀.₂₅, in eV", "methods_and_checks": ["Plane-wave PAW DFT, with waves that fade out about a cutoff of 510 eV and end at 561, the one k-point (¼, ¼, ¼) and 0.01 eV of Gaussian smearing. A learned potential proposed each route, and r²SCAN and HSE06 each relaxed its ends and its elastic band, unless a member's note says otherwise. The other hybrids are single points on HSE06's path, and the other functionals on r²SCAN's. Each member has its own lowest route, so the partner atoms can differ, as well as what the series changes. A route has a start and an end. Each is this route's own local minimum, with the reactants or the products side by side, and their lowest form can lie well under it. Against 10 measured activation energies of H₂'s reaction with dangling bonds and of the H's loss, with zero-point terms, HSE06 was 0.35 eV off on average (16% of their size). That missed our marks, but beat predicting no change between like cases. The others' mean misses were: HISS 0.36 eV (17%), r²SCAN 0.39 eV (18%). At the Si and Ge of a channel, its barriers counted from H₂ in the gas were on average 0.33 eV too low (21%), and its energies to free an H atom 0.48 eV too high (18%). Some of the measured barriers count from H₂ dissolved in the oxide, which could move that first error by 0.1 eV (6%) either way. Those are all in Si, SiGe, SiC or SiO₂, and no other material's, passivant's or step's energy was checked. On SiO₂ on relaxed Si₀.₇₅Ge₀.₂₅(001): The alloy's order has two planes of pure Si and two of half Ge in turn, which a trend with depth will follow."], "members": [{"member": "a dangling bond on Ge, backed by three Si, at H112, 0.5 Å into the Si₀.₇₅Ge₀.₂₅ from interface 2, relaxed Si₀.₇₅Ge₀.₂₅(001) under SiO₂", "note": "In HSE06 the path passes a well of at least 0.46 eV, so it is more than one step, and only one of its tops was climbed. In r²SCAN the path from the end has to climb at least 0.51 eV out of a well past the top, which is more than its barrier. So no rate is given that way. In r²SCAN the path passes a well of at least 0.51 eV, so it is more than one step, and only one of its tops was climbed. In r²SCAN another route's end, with the products placed otherwise, lies 0.37 eV under this one's, so the barrier from there is that much higher.", "HSE06": 2.32, "HISS": 2.6, "r²SCAN": 2.24, "RPBE": 2.0}, {"member": "a dangling bond on Ge, backed by two Si and one Ge, at H106, 0.9 Å into the Si₀.₇₅Ge₀.₂₅ from interface 1, relaxed Si₀.₇₅Ge₀.₂₅(001) under SiO₂", "note": "In HSE06 the path passes a well of at least 0.46 eV, so it is more than one step, and only one of its tops was climbed. In r²SCAN another route's end, with the products placed otherwise, lies 0.26 eV under this one's, so the barrier from there is that much higher.", "HSE06": 2.19, "HISS": 2.46, "r²SCAN": 2.12, "RPBE": 1.89}], "agreement": {"margin": 0.05, "all methods": {"on_each_member's_sign": {"agree": 2, "disagree": 0}, "on_each_pair's_order": {"agree": 1, "disagree": 0}}, "HISS against HSE06": {"on_each_member's_sign": {"agree": 2, "disagree": 0}, "on_each_pair's_order": {"agree": 1, "disagree": 0}, "mean_difference": 0.275, "mean_absolute_difference_as_percent_of_the_mean_size": 12.2, "mean_absolute_difference_in_changes_between_members_as_percent_of_their_mean_size": 7.7}, "r²SCAN against HSE06": {"on_each_member's_sign": {"agree": 2, "disagree": 0}, "on_each_pair's_order": {"agree": 1, "disagree": 0}, "mean_difference": -0.075, "mean_absolute_difference_as_percent_of_the_mean_size": 3.3, "mean_absolute_difference_in_changes_between_members_as_percent_of_their_mean_size": 7.7}, "RPBE against HSE06": {"on_each_member's_sign": {"agree": 2, "disagree": 0}, "on_each_pair's_order": {"agree": 1, "disagree": 0}, "mean_difference": -0.31, "mean_absolute_difference_as_percent_of_the_mean_size": 13.7, "mean_absolute_difference_in_changes_between_members_as_percent_of_their_mean_size": 15.4}}}]}